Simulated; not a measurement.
{"formula": "Cs2LiScBr6", "space_group": "R-3m", "property": "band gap", "method": {"name": "HSE06, without phonons or spin–orbit coupling, but for the values that name the coupling", "program": "dft"}, "values": {"band_gap_eV": 4.42, "gap_type": "direct", "valence_top_at": "Γ", "conduction_bottom_at": "Γ", "least_direct_gap_eV": 4.42, "band_gap_with_spin_orbit_eV": 4.36}, "structure": {"cell": {"a": 7.585, "c": 37.823}, "sites": [["Cs", "6c", 0, 0, 0.1256], ["Cs", "6c", 0, 0, 0.2915], ["Li", "3a", 0, 0, 0], ["Li", "3b", 0, 0, 0.5], ["Sc", "6c", 0, 0, 0.4145], ["Br", "18h", 0.162, 0.838, 0.4564], ["Br", "18h", 0.1652, 0.8348, 0.625]], "relaxed_in": "r²SCAN+rVV10", "starting_structure": "a calculated one from the Alexandria database"}, "ground_state": {"method": "r²SCAN+rVV10", "program": "dft", "energy_above_hull_meV_per_atom": 0, "band_gap_eV": 3.45, "magnetic_order": "none"}, "notes_on_the_results": {"notes": ["The gap with spin–orbit coupling is HSE06's, less the 0.06 eV that the coupling takes from the gap in r²SCAN on this structure."], "on_the_method": {"known_error": "In our tests on ten ionic halides to which it gave 4 to 6 eV, HSE06 was 1.1 to 2.6 eV narrower than the measured band gap."}}, "run_times": {"this_property": ["HSE06 single point with band energies (20 atoms, 16 k-points, bands at 2 k-points): 44 s on 16 vCPUs (Intel Xeon).", "r²SCAN single point, 2 runs (20 atoms): 14 s (25 k-points) and 16 s (64 k-points) on 4 vCPUs (Intel Xeon).", "r²SCAN single point with band energies (20 atoms, 25 k-points, bands at 26 k-points): 9 s on 16 vCPUs (Intel Xeon).", "r²SCAN single point with band energies (20 atoms, 25 k-points, bands at 3 k-points): 9 s on 4 vCPUs (Intel Xeon).", "r²SCAN+SOC single point with band energies (20 atoms, 25 k-points, with a search for the band edges over many further k-points): 24 s on 16 vCPUs (Intel Xeon).", "Together these used 23 vCPU-minutes.", "Of these, the runs added for a study of the band edges with spin–orbit coupling (methods run: r²SCAN, r²SCAN+SOC) used 11 vCPU-minutes.", "A calculation may also rest on runs that weren't added for it."]}}